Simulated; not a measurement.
{"formula": "CoGaAlO4", "space_group": "P4_1", "property": "orbital make-up of the electronic states", "method": {"name": "r²SCAN+U (U = 2.3 eV on Co), with Löwdin's projections of the states", "program": "our DFT code", "known_error": "In our tests on eleven compounds of Cr to Ni, VASP's U, which acts on other orbitals than our DFT code's, gave the d states 1 to 9 points more of the valence edge, in one made the lowest empty state another band's, and moved the d states' centre up by up to 0.4 eV and the anion's p down by up to 0.6 in the five where those were compared, while another choice of orbitals often changes a share by 10 to 60% of itself."}, "notes": ["Our DFT code projects the states on free atoms' orbitals, made orthogonal by Löwdin's method, and our own script averages over energy, so counts and shares are approximate.", "A shell's centre is the mean energy of the middle 80% of its filled states, over all its element's atoms, and its marks are the means around their 10% and 90% points. Its count includes its share of the bonds, so a formally empty shell has one too.", "What a shell has below the lowest energy that is counted, as in the 2s bands of N, O and F, is left out, so its count can be short.", "Energies are from the valence-band top, and states are counted down to −12 eV, or −17 for Ga 4s. A shell may have gaps between its marks, so its centre is a mean and needn't be a level. Weight in a distant band can pull a mark far out, and the centre too.", "The U lowers the filled states of the shell that it acts on and raises the empty ones, so these figures depend on its size.", "The shares of the highest filled and the lowest empty state are means over any states that are degenerate with them. Those within 0.3 eV can differ, since a flatter band nearby can outweigh that state.", "The rest of the states lies in shells that aren't named, such as most elements' outer s, or in no orbital, as between the atoms. At the lowest empty state it is so large that the named shells are a poor description. Most metals' empty p shells aren't projected on, so their neighbours' counts and shares take in part of that weight.", "The remaining notes are on the crystal's structure and ground state.", "In our tests on oxides, the gap in r²SCAN with a U missed measured ones by 0.5 eV on average, and was about as often too wide as too narrow.", "r²SCAN+U can choose the wrong magnetic order, or give one to a crystal that really has none.", "With a U, an order of the d orbitals can distort a crystal far more than it really does."], "caution": "The crystal's structure or ground state is in some doubt; see the notes after the results.", "structure": {"cell": {"a": 5.818, "c": 8.104}, "sites": [["Co", "4a", 0.0002, 0.245, 0], ["Ga", "4a", 0.2566, 0.7427, 0.1243], ["Al", "4a", 0.2481, 0.4994, 0.7489], ["O", "4a", 0.0152, 0.7271, 0.7549], ["O", "4a", 0.0178, 0.268, 0.7424], ["O", "4a", 0.2674, 0.4845, 0.9842], ["O", "4a", 0.2697, 0.5138, 0.5149]], "relaxed_in": "r²SCAN+U (U = 2.3 eV on Co)", "starting_structure": "a calculated one from the Open Quantum Materials Database"}, "values": {"filled_shells": {"Co 3d": {"electrons_per_atom": 7.2, "centre_eV": -2.33, "lower_mark_eV": -5.3, "upper_mark_eV": -0.2}, "Ga 4s": {"electrons_per_atom": 0.5, "centre_eV": -6.84, "lower_mark_eV": -8.0, "upper_mark_eV": -4.1}, "Ga 4p": {"electrons_per_atom": 0.8, "centre_eV": -4.8, "lower_mark_eV": -6.7, "upper_mark_eV": -2.5}, "Al 3p": {"electrons_per_atom": 0.6, "centre_eV": -4.94, "lower_mark_eV": -6.7, "upper_mark_eV": -2.9}, "O 2p": {"electrons_per_atom": 5.1, "centre_eV": -3.71, "lower_mark_eV": -6.5, "upper_mark_eV": -1.4}}, "shares_within_0.3_eV_of_the_valence_band_top_percent": {"Co 3d": 62, "O 2p": 36, "the rest": 2}, "shares_within_0.3_eV_of_the_conduction_band_bottom_percent": {"Co 3d": 62, "Ga 4s": 11, "O 2p": 5, "Ga 4p": 1, "the rest": 21}, "shares_of_the_highest_filled_state_percent": {"Co 3d": 83, "O 2p": 16, "the rest": 1}, "shares_of_the_lowest_empty_state_percent": {"Ga 4s": 33, "O 2p": 5, "Co 3d": 1, "the rest": 60}}, "ground_state": {"method": "r²SCAN+U", "program": "our DFT code", "energy_above_hull_meV_per_atom": 6, "magnetic_order": "antiferromagnetic"}, "notes_on_the_results": {"notes": ["The remaining notes are on the crystal's structure and ground state.", "The crystal's structure is within 0.1 Å of space group P4_122.", "The crystal's relaxation began in space group P4_122 with 28 atoms in the primitive cell, and didn't keep that symmetry.", "The electrons with a U may settle in several states, and this is the lowest that a search found in this cell."]}, "run_times": {"this_property": ["Our DFT code, r²SCAN+U single point with density of states (56 atoms, 3×3×3 k-mesh, 7×7×7 k-mesh for the density of states, spin-polarised): 3.9 min on 16 vCPUs (AMD EPYC)."]}}